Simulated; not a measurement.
{"formula": "Fr2AsCl5", "space_group": "I4mm", "property": "band gap", "method": {"name": "HSE06, without phonons or spin–orbit coupling, but for the values that name the coupling", "program": "dft"}, "notes": ["The change that spin–orbit coupling makes to the gap is from HSE06 made self-consistent with it.", "Coordinates of k are in the reciprocal axes of the conventional cell.", "The remaining notes are on the crystal's structure and ground state.", "Nearly all the compounds of Fr from which the hull is built are copies of like elements' compounds, so a missing competing phase is likelier than usual."], "values": {"band_gap_eV": 4.08, "gap_type": "indirect", "valence_top_at": "zone-boundary point k = (0.5, 0.5, 0.5)", "conduction_bottom_at": "Γ", "least_direct_gap_eV": 4.32, "least_direct_gap_at": "zone-boundary point k = (0.5, 0, 0.5)", "band_gap_with_spin_orbit_eV": 4.07, "least_direct_gap_with_spin_orbit_eV": 4.31}, "structure": {"cell": {"a": 7.686, "c": 9.461}, "sites": [["Fr", "4b", 0, 0.5, 0], ["As", "2a", 0, 0, 0.2427], ["Cl", "2a", 0, 0, 0.0088], ["Cl", "8c", 0.2301, 0.2301, 0.2499]], "relaxed_in": "r²SCAN+rVV10", "starting_structure": "a guess, made by putting other elements into another crystal's structure, with its cell estimated from like compounds, by learned potentials and a fit to DFT's volumes"}, "ground_state": {"method": "r²SCAN+rVV10", "program": "dft", "energy_above_hull_meV_per_atom": 40, "band_gap_eV": 3.34, "band_gap_with_spin_orbit_eV": 3.33, "magnetic_order": "none"}, "notes_on_the_results": {"on_the_method": {"known_error": "In our tests on ten ionic halides to which it gave 4 to 6 eV, HSE06 was 1.1 to 2.6 eV narrower than the measured band gap."}}, "run_times": {"this_property": ["HSE06 single point with band energies (8 atoms, 16 k-points, bands at 2 k-points): 19 s on 16 vCPUs (Intel Xeon).", "HSE06+SOC single point with band energies (8 atoms, 16 k-points, bands at 2 k-points): 3.9 min on 32 vCPUs (Intel Xeon).", "Together these used 2.2 vCPU-hours."]}}